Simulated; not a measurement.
{"formula": "Nb3SBr4Cl3", "space_group": "P3m1", "property": "band gap", "method": {"name": "HSE06, without phonons or spin–orbit coupling, but for the values that name the coupling", "program": "dft", "known_error": "We have no test on such crystals, and in our tests on other compounds of early transition metals HSE06 was usually wider than the measured gap, mostly an edge of absorption, by 0.4 to 1.0 eV."}, "values": {"band_gap_eV": 1.71, "gap_type": "direct", "valence_top_at": "M", "conduction_bottom_at": "M", "least_direct_gap_eV": 1.71, "band_gap_with_spin_orbit_eV": 1.71}, "structure": {"cell": {"a": 7.018, "c": 6.182}, "sites": [["Nb", "3d", 0.1347, 0.8653, 0], ["S", "1a", 0, 0, 0.2815], ["Br", "1b", "1/3", "2/3", 0.7659], ["Br", "3d", 0.5024, 0.4976, 0.2346], ["Cl", "3d", 0.8346, 0.1654, 0.7484]], "relaxed_in": "r²SCAN+rVV10", "starting_structure": "a calculated one, made by putting other elements into a structure from the Materials Project or the Crystallography Open Database and relaxing it with the learned potential PET-OMat"}, "ground_state": {"method": "r²SCAN+rVV10", "program": "dft", "energy_above_hull_meV_per_atom": 0, "band_gap_eV": 1.03, "magnetic_order": "none"}, "notes_on_the_results": {"notes": ["Spin–orbit coupling doesn't change the gap in r²SCAN on this structure, and so is taken not to change HSE06's."]}, "run_times": {"this_property": ["HSE06 single point with band energies (11 atoms, 80 k-points, bands at 4 k-points): 22 s on 16 vCPUs (AMD EPYC).", "r²SCAN single point, 2 runs (11 atoms): 9 s (48 k-points) and 16 s (162 k-points) on 4 vCPUs (Intel Xeon Platinum 8488C).", "r²SCAN single point with band energies, 2 runs (11 atoms, 48 k-points): 18 s (bands at 31 k-points) and 27 s (bands at 55 k-points) on 4 vCPUs (Intel Xeon 6975P-C).", "r²SCAN+SOC single point with band energies (11 atoms, 48 k-points, with a search for the band edges over many further k-points): 29 s on 16 vCPUs (Intel Xeon).", "Together these used 18 vCPU-minutes.", "Of these, the runs added for a study of the band edges with spin–orbit coupling (methods run: r²SCAN, r²SCAN+SOC) used 12 vCPU-minutes.", "A calculation may also rest on runs that weren't added for it."]}}